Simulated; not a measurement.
{"formula": "Ti5Si4", "space_group": "P4_12_12", "property": "phonon spectrum", "method": {"name": "harmonic phonons by finite displacements in r²SCAN", "program": "The DFT code for the forces and phonopy 4.13 for the interpolation, with our own scripts for the force constants and sums", "known_error": "In our tests on crystals that r²SCAN makes metals without moments, the entropy at 298 K was typically 2% from the measured one and at worst 13% too low (13 crystals), the highest optical frequency at Γ, without any longitudinal shift, typically 4% and at worst 14% (14), and the zone's boundary wasn't tested."}, "notes": ["The force constants are from frozen waves at 6 distinct wavevectors, on a superlattice that is at least 13 Å across.", "The k-mesh stands for a supercell 45 Å across, and not the 48 or more that we aim at in a metal, to keep within our limits on one calculation's memory and time.", "The electrons are smeared by 0.15 eV, which weakens any anomaly that comes from the Fermi surface.", "The sums over the modes are given whether or not the crystal survives to each temperature, and leave out anharmonicity, thermal expansion and the electrons' part.", "The k-points can move a metal's low modes far: in our tests a denser mesh raised one by half in one metal, and made a large imaginary one real in another.", "An instability that the Fermi surface causes between the calculated wavevectors could be missed, as could a weak one to a uniform strain.", "The Debye temperature is that of a Debye spectrum with the same mean frequency, and can lie far from the usual one, which rests on the sound waves.", "The dispersion's lines are in the reciprocal axes of the conventional cell, and run from Γ up to the wave that doubles the primitive cell. A point with * is interpolated, which is least sure for the lowest branches, and can make a real mode imaginary. Only the lowest and the highest modes are listed, and … stands for the rest."], "values": {"has_imaginary_modes": false, "highest_frequency_cm-1": 469, "optical_frequencies_at_gamma_cm-1": [107, 111, 119, 131, 152, 163, 163, 163, 164, 168, 168, 168, 175, 175, 179, 179, 180, 182, 187, 187, 190, 192, 193, 196, 196, 201, 201, 206, 211, 211, 216, 222, 223, 232, 236, 236, 236, 241, 241, 244, 250, 252, 252, 253, 253, 260, 260, 262, 268, 268, 268, 274, 275, 275, 276, 284, 288, 292, 303, 304, 304, 310, 311, 311, 311, 314, 316, 316, 324, 324, 332, 332, 336, 336, 347, 349, 350, 352, 353, 356, 356, 378, 378, 378, 393, 396, 401, 401, 401, 415, 419, 423, 423, 427, 430, 430, 433, 443, 446, 446, 450, 463, 463, 464, 465], "frequencies_at_zone_boundary_cm-1": {"Z": [61, 61, 63, 63, 111, 111, 147, 147, 156, 156, 159, 159, 161, 161, 168, 168, 178, 178, 178, 178, 188, 188, 188, 188, 192, 192, 196, 196, 202, 202, 209, 209, 211, 211, 224, 224, 229, 229, 238, 238, 241, 241, 243, 243, 255, 255, 259, 259, 260, 260, 268, 268, 272, 272, 272, 272, 281, 281, 283, 283, 302, 302, 303, 303, 310, 310, 312, 312, 317, 317, 319, 319, 321, 321, 337, 337, 340, 340, 345, 345, 350, 350, 360, 360, 383, 383, 384, 384, 392, 392, 402, 402, 421, 421, 422, 422, 428, 428, 432, 432, 444, 444, 448, 448, 463, 463, 465, 465], "X": [111, 111, 116, 116, 143, 143, 148, 148, 157, 157, 163, 163, 167, 167, 171, 171, 177, 177, 182, 182, 189, 189, 192, 192, 199, 199, 202, 202, 205, 205, 207, 207, 214, 214, 219, 219, 224, 224, 230, 230, 235, 235, 240, 240, 246, 246, 248, 248, 262, 262, 263, 263, 266, 266, 272, 272, 273, 273, 281, 281, 292, 292, 293, 293, 297, 297, 301, 301, 312, 312, 318, 318, 320, 320, 325, 325, 342, 342, 345, 345, 352, 352, 358, 358, 382, 382, 393, 393, 402, 402, 411, 411, 420, 420, 426, 426, 430, 430, 438, 438, 450, 450, 455, 455, 457, 457, 459, 459], "R": [118, 118, 123, 123, 132, 132, 139, 139, 161, 161, 164, 164, 169, 169, 173, 173, 177, 177, 184, 184, 186, 186, 193, 193, 194, 194, 202, 202, 205, 205, 210, 210, 217, 217, 220, 220, 224, 224, 226, 226, 233, 233, 237, 237, 249, 249, 251, 251, 259, 259, 260, 260, 268, 268, 270, 270, 278, 278, 279, 279, 290, 290, 293, 293, 302, 302, 302, 302, 313, 313, 314, 314, 320, 320, 324, 324, 338, 338, 349, 349, 352, 352, 359, 359, 386, 386, 392, 392, 400, 400, 412, 412, 420, 420, 426, 426, 432, 432, 437, 437, 450, 450, 455, 455, 457, 457, 459, 459], "M": [133, 133, 133, 133, 138, 138, 154, 154, 155, 155, 160, 160, 166, 166, 173, 173, 175, 175, 176, 176, 184, 184, 185, 185, 191, 191, 191, 191, 197, 197, 204, 204, 207, 207, 223, 223, 225, 225, 230, 230, 236, 236, 236, 236, 245, 245, 248, 248, 263, 263, 269, 269, 274, 274, 276, 276, 286, 286, 288, 288, 299, 299, 299, 299, 302, 302, 303, 303, 314, 314, 319, 319, 326, 326, 332, 332, 349, 349, 349, 349, 354, 354, 360, 360, 380, 380, 384, 384, 398, 398, 400, 400, 416, 416, 418, 418, 430, 430, 430, 430, 447, 447, 450, 450, 467, 467, 469, 469], "A": [135, 135, 135, 135, 145, 145, 145, 145, 150, 150, 150, 150, 171, 171, 171, 171, 176, 176, 176, 176, 187, 187, 187, 187, 192, 192, 192, 192, 203, 203, 203, 203, 214, 214, 214, 214, 225, 225, 225, 225, 241, 241, 241, 241, 246, 246, 246, 246, 265, 265, 265, 265, 277, 277, 277, 277, 284, 284, 284, 284, 295, 295, 295, 295, 303, 303, 303, 303, 315, 315, 315, 315, 330, 330, 330, 330, 351, 351, 351, 351, 357, 357, 357, 357, 385, 385, 385, 385, 396, 396, 396, 396, 417, 417, 417, 417, 430, 430, 430, 430, 448, 448, 448, 448, 468, 468, 468, 468]}, "dispersion_cm-1": {"(ζ, 0, 0)": {"ζ = 0": [0, 0, 0, 107, 111, 119, 131, 152, 163, 163, 163, 164, 167, 168, 168, 175, 175, 179, 179, 180, 182, "…", 446, 446, 450, 463, 463, 464, 465], "ζ = 1/4*": [57, 63, 99, 126, 129, 133, 135, 147, 152, 160, 162, 165, 169, 171, 171, "…", 453, 460, 461, 463, 464], "ζ = 1/2": [111, 111, 116, 116, 143, 143, 148, 148, 157, 157, 163, 163, 167, 167, 171, 171, 177, 177, 182, 182, 189, 189, 192, 192, 199, 199, 202, 202, 205, 205, "…", 438, 438, 450, 450, 455, 455, 457, 457, 459, 459]}, "(ζ, ζ, 0)": {"ζ = 0": [0, 0, 0, 107, 111, 119, 131, 152, 163, 163, 163, 164, 167, 168, 168, 175, 175, 179, 179, 180, 182, "…", 446, 446, 450, 463, 463, 464, 465], "ζ = 1/4*": [81, 84, 129, 130, 138, 140, 143, 150, 151, 159, 163, 163, 165, 168, 172, "…", 455, 457, 457, 466, 467], "ζ = 1/2": [133, 133, 133, 133, 138, 138, 154, 154, 155, 155, 160, 160, 166, 166, 173, 173, 175, 175, 176, 176, 184, 184, 185, 185, 191, 191, 191, 191, 197, 197, 204, 204, 207, 207, "…", 430, 430, 447, 447, 450, 450, 467, 467, 469, 469]}, "(0, 0, ζ)": {"ζ = 0": [0, 0, 0, 107, 111, 119, 131, 152, 163, 163, 163, 164, 167, 168, 168, 175, 175, 179, 179, 180, 182, "…", 446, 446, 450, 463, 463, 464, 465], "ζ = 1/4*": [31, 32, 57, 88, 92, 134, 145, 153, 154, 156, 159, 162, 165, 165, 168, 172, "…", 449, 462, 464, 464, 465], "ζ = 1/2": [61, 61, 63, 63, 111, 111, 147, 147, 156, 156, 159, 159, 161, 161, 169, 169, 178, 178, 178, 178, 188, 188, 188, 188, 192, 192, 196, 196, 202, 202, "…", 432, 432, 444, 444, 448, 448, 463, 463, 465, 465]}}, "density_of_states": {"bin_width_cm-1": 25, "percent_of_modes": [0, 0, 0, 1, 2, 4, 8, 11, 8, 9, 9, 8, 9, 5, 4, 5, 5, 6, 5]}, "mean_frequency_cm-1": 281, "mean_frequency_by_element_cm-1": {"Ti": 245, "Si": 326}, "debye_temperature_of_the_mean_frequency_K": 539, "widest_gap_cm-1": 15, "branch_groups": [{"branches": 84, "range_cm-1": [0, 362], "kinetic_energy_percent": {"Ti": 65, "Si": 35}}, {"branches": 24, "range_cm-1": [377, 469], "kinetic_energy_percent": {"Si": 78, "Ti": 22}}], "zero_point_energy_meV_per_atom": 52.2, "vibrational_free_energy_meV_per_atom": {"50 K": 52, "100 K": 51, "200 K": 42, "298 K": 25, "600 K": -69, "1000 K": -250}, "vibrational_entropy_J_per_K_mol_atoms": {"50 K": 0.6, "100 K": 3.9, "200 K": 13.2, "298 K": 21.1, "600 K": 37.0, "1000 K": 49.4}, "isochoric_heat_capacity_J_per_K_mol_atoms": {"50 K": 1.9, "100 K": 8.7, "200 K": 17.8, "298 K": 21.2, "600 K": 23.9, "1000 K": 24.6}, "isochoric_specific_heat_at_298_K_J_per_g_K": 0.543, "mean_on_site_force_constant_N_per_m": {"Ti": 188, "Si": 192}, "rms_displacement_along_one_axis_at_298_K_Å": {"Ti": 0.064, "Si": 0.066}, "rms_displacement_along_one_axis_at_0_K_Å": {"Ti": 0.04, "Si": 0.046}, "rms_displacement_by_axis_at_298_K_Å": {"Ti": {"c": 0.064, "perpendicular to c": 0.063}, "Si": {"c": 0.065, "perpendicular to c": 0.067}}}, "structure": {"cell": {"a": 6.684, "c": 12.157}, "sites": [["Ti", "4a", 0.1713, 0.1713, 0], ["Ti", "8b", 0.0028, 0.3458, 0.2178], ["Ti", "8b", 0.0041, 0.8507, 0.1219], ["Si", "8b", 0.0453, 0.3007, 0.8131], ["Si", "8b", 0.1427, 0.7946, 0.9227]], "relaxed_in": "r²SCAN", "starting_structure": "a calculated one from the Materials Project"}, "ground_state": {"method": "r²SCAN", "program": "dft", "energy_above_hull_meV_per_atom": 0, "magnetic_order": "none"}, "notes_on_the_results": {"notes": ["The zone's boundary is listed only where a wave doubles the cell. The softest mode there has 69% of its kinetic energy on Ti and 31% on Si, and moves the atoms mostly perpendicular to c."]}, "run_times": {"this_property": ["r²SCAN single point, 125 runs: from 44 s (36 atoms, 128 k-points) to 10 min (72 atoms, 64 k-points) on 16 vCPUs, summing to 7.7 h.", "phonopy, phonon spectrum and thermal properties from given force constants (36 atoms): 2 s on 4 vCPUs (AMD EPYC).", "phonopy, phonon density of states from given force constants (36 atoms): 2 s on 4 vCPUs (AMD EPYC).", "phonopy, phonon dispersion from given force constants (36 atoms): 2 s on 4 vCPUs (AMD EPYC).", "Together these used 123 vCPU-hours."]}}